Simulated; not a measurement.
{"formula": "Fr3MoCl6", "space_group": "P-31c", "property": "magnetic ordering temperature, exchange couplings and magnons", "method": {"name": "r²SCAN+U+rVV10 (U = 2.7 eV on Mo) fit to collinear orders' energies, with a classical Monte Carlo", "program": "The DFT code and UppASD 6.0.2", "known_error": "On oxides and fluorides with a U it was mostly too low, and came within a quarter of the measured ordering temperature for 7 of 9 in our first test but only 1 of 11 in a second, where it gave 0.1 to 2 times the measured one, and it was far too high for a ferromagnetic iodide."}, "notes": ["These values belong to the calculated collinear order, which may well not be the real one, and another order would have others.", "The couplings are from the energies of collinear orders, with the relaxed crystal held. 9 runs were made, in cells of up to 40 atoms. The k-meshes have 8 to 18 points.", "The model leaves out anisotropy, which can hold a collinear order against a small gain.", "The Curie–Weiss temperature is much rougher than an ordering temperature, and can have the wrong sign where couplings compete.", "A coupling's neighbours are the number of such pairs that an atom of its first site has, on average.", "With the same couplings, quantum spins S would have mean-field and Curie–Weiss temperatures (S + 1)/S times as large as these classical ones.", "With a U the couplings and magnons may still be too strong. Classical spins order too low, which can hide that in the temperature.", "The values leave out spin–orbit coupling.", "The remaining notes are on the crystal's structure and ground state.", "Nearly all the compounds of Fr from which the hull is built are copies of like elements' compounds, so a missing competing phase is likelier than usual.", "r²SCAN+U+rVV10 can choose the wrong magnetic order, or give one to a crystal that really has none."], "caution": "Some of these results are doubtful; see the notes after them.", "values": {"curie_temperature_K": null, "mean_field_temperature_K": null, "curie_weiss_temperature_K": -0.55, "model_keeps_the_order": false, "magnon_bandwidth_meV": null, "mean_spins_with_what_they_induce_μB": {"Mo": 3.0}, "chief_couplings": [{"pair": "Mo–Mo", "distance_Å": 8.28, "neighbours": 6, "J_meV": -0.02}, {"pair": "Mo–Mo", "distance_Å": 8.42, "neighbours": 6, "J_meV": -0.01}]}, "structure": {"cell": {"a": 8.418, "c": 13.401}, "sites": [["Fr", "2a", 0, 0, 0.25], ["Fr", "4f", "1/3", "2/3", 0.5723], ["Mo", "2c", "1/3", "2/3", 0.25], ["Cl", "12i", 0.0967, 0.4218, 0.1426]], "relaxed_in": "r²SCAN+U+rVV10 (U = 2.7 eV on Mo)", "starting_structure": "a guess, made by putting other elements into another crystal's structure, with its cell estimated from like compounds, by learned potentials and a fit to DFT's volumes"}, "ground_state": {"method": "r²SCAN+U+rVV10", "program": "dft", "energy_above_hull_meV_per_atom": 63, "magnetic_order": "ferromagnetic", "kind_of_order_is_decided_in_this_method": false}, "notes_on_the_results": {"notes": ["They are fitted to E = −Σ J e·e over pairs of unit vectors, so a positive J favours parallel spins. There are 2 couplings, out to 8.4 Å, which take in those of longer bonds. The fit misses the energies by 0.00 meV per spin, where those energies span 0.09 meV per spin. One of the orders lies 0.09 meV per spin below the calculated order.", "All of one atom's couplings add up to: Mo −0.14 meV.", "Cooled in UppASD, the model ends in a spiral or canted state, 0.10 meV per spin below this order. In that state the Mo–Mo pairs at 8.28 Å that are parallel in this order have a mean cosine of −0.61, and the Mo–Mo pairs at 8.42 Å that are parallel in this order have a mean cosine of +0.06.", "In a classical Monte Carlo (UppASD) the cooled state orders at 0.07 K, against 0.20 K in mean field. Since that state isn't the collinear order that was calculated, neither of its temperatures is given as a value. Many other orders have almost the same energy, and the order in which the simulated sample began may only be frozen in, so the Monte Carlo's figure is an upper bound.", "The remaining notes are on the crystal's structure and ground state.", "The magnetic order is undecided, since the lowest states are too close to rank with confidence. The spins lie 8.3 Å or more apart and hardly couple, so they would be paramagnetic at all but the lowest temperatures.", "The gap depends on the order: in r²SCAN+U+rVV10 and on the same k-points, another state, with opposed spins and no net moment, has a gap that is 0.06 eV wider.", "The gap in r²SCAN+U+rVV10 may be too narrow, but a U on Mo or W can also open a gap in a crystal that is really a metal."]}, "run_times": {"this_property": ["r²SCAN+U+rVV10 single point, 2 runs (20 atoms, 18 k-points, spin-polarised): 3.2 to 4.4 min each on 4 vCPUs (Intel Xeon).", "r²SCAN+U+rVV10 single point, 7 runs (40 atoms, spin-polarised): from 72 s (9 k-points) to 3.3 min (8 k-points) on 16 vCPUs, summing to 17 min.", "UppASD, classical Heisenberg Monte Carlo temperature scan with the model's ground state (2 spins and 12 couplings per cell, supercells of some thousands of spins): 27 s on 16 vCPUs (AMD EPYC).", "Together these used 5.2 vCPU-hours."]}}